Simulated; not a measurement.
{"formula": "Sr2Ir3PtSn4", "space_group": "P-4m2", "property": "electric field gradients and quadrupole couplings", "method": {"name": "r²SCAN", "program": "dft", "known_error": "These runs use the DFT code's usual PAW data, as the ground state did."}, "notes": ["The gradients are for atoms at rest. Vzz is the tensor's principal value of largest size. A coupling is the size of eQVzz/h, for the isotope's tabulated quadrupole moment Q (Stone, IAEA, INDC(NDS)-0833, 2021). A site's number counts its element's sites in the structure's order.", "Spin–orbit coupling is left out, which can move the gradients at and beside Ir, Pt and Sn. In our tests it moved some heavy elements' by next to nothing, and Bi's in Bi₂Se₃ by over half.", "We haven't compared a gradient at Pt with measurement, so the known error doesn't cover it.", "The gradients are those of the magnetic state, whose order, uneven filling of the orbitals or slight distortion can give a site a gradient or an asymmetry that the structure's symmetry forbids. Where it makes a site's atoms differ, the largest is given. An NQR line leaves out the hyperfine field of that order, which would split it."], "caution": "Some of these results are doubtful; see the notes after them.", "structure": {"cell": {"a": 4.547, "c": 10.878}, "sites": [["Sr", "2g", 0, 0.5, 0.2465], ["Ir", "1a", 0, 0, 0], ["Ir", "2g", 0, 0.5, 0.6293], ["Pt", "1b", 0.5, 0.5, 0], ["Sn", "1c", 0.5, 0.5, 0.5], ["Sn", "1d", 0, 0, 0.5], ["Sn", "2g", 0, 0.5, 0.8709]], "relaxed_in": "r²SCAN", "starting_structure": "a calculated one from the Alexandria database"}, "values": {"sites": {"Sr": {"Vzz_1e21_V_per_m2": 2.44, "asymmetry": 0.27, "isotope": "87Sr", "quadrupole_coupling_size_MHz": 18.0, "highest_NQR_line_MHz": 2.98}, "Ir1": {"Vzz_1e21_V_per_m2": -2.16, "asymmetry": 0.0, "Vzz_axis": "along c", "isotope": "191Ir", "quadrupole_coupling_size_MHz": 42.6, "highest_NQR_line_MHz": 21.3}, "Ir2": {"Vzz_1e21_V_per_m2": -7.86, "asymmetry": 0.06, "Vzz_axis": "along c (towards a neighbouring Sn)", "isotope": "191Ir", "quadrupole_coupling_size_MHz": 155, "highest_NQR_line_MHz": 77.6}, "Pt": {"Vzz_1e21_V_per_m2": 10.9, "asymmetry": 0.0}, "Sn1": {"Vzz_1e21_V_per_m2": -7.74, "asymmetry": 0.0}, "Sn2": {"Vzz_1e21_V_per_m2": -8.18, "asymmetry": 0.0}, "Sn3": {"Vzz_1e21_V_per_m2": -8.58, "asymmetry": 0.85}}}, "ground_state": {"method": "r²SCAN", "program": "dft", "energy_above_hull_meV_per_atom": 30, "magnetic_order": "antiferromagnetic", "kind_of_order_is_decided_in_this_method": false}, "notes_on_the_results": {"notes": ["By Löwdin's projections in the DFT code, Ir1's d orbitals hold 8.22 electrons, and dxy + dx²−y² − (dxz + dyz)/2 − dz² is −0.20, with z along the axis of Vzz; Ir2's d orbitals hold 8.28 electrons, and dxy + dx²−y² − (dxz + dyz)/2 − dz² is +0.01, with z along the axis of Vzz. These counts move charge from anions to cations, so they compare only between sites with like neighbours, and to about 0.03 electron. A positive imbalance makes Vzz more positive, but uneven p orbitals, which aren't counted, often outweigh it.", "The gradient at Pt is what is left of large parts that cancel.", "The gradient at Ir1 and Ir2 is less sure than the known error says.", "At Sr, Pt, Sn1, Sn2 and Sn3, a coarser mesh of k-points may change the gradient by up to a quarter, or by 0.04 × 10²¹ V/m² where it is small.", "Where the asymmetry is near 1, Vzz's sign and axis say little.", "The remaining notes are on the crystal's structure and ground state.", "The magnetic order is undecided, since the lowest states are too close to rank with confidence. DFT often gives a metal weak moments that the real one lacks, so this one's may not be real.", "Spin–orbit coupling takes the ground state's largest spin moment from 0.25 to 0.15 μB."]}, "run_times": {"this_property": ["r²SCAN single point with electric field gradients (20 atoms, 392 k-points, spin-polarised): 4.3 min on 16 vCPUs (Intel Xeon).", "r²SCAN single point with electric field gradients on a coarser k-mesh as a check (20 atoms, 192 k-points, spin-polarised): 5.9 min on 4 vCPUs (Intel Xeon).", "r²SCAN single point (20 atoms, 192 k-points, spin-polarised): 2.9 min on 16 vCPUs (Intel Xeon).", "Together these used 2.3 vCPU-hours."]}}